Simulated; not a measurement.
{"formula": "V2PdGa", "space_group": "P4/mmm", "property": "electric field gradients and quadrupole couplings", "method": {"name": "r²SCAN", "program": "our DFT code", "known_error": "In our tests on 74 crystals, none a known magnet or with a U, 83 quadrupole couplings lay typically 10% from the measured ones, but small ones can be far off, and in four salts with nearly degenerate d orbitals Fe's Mössbauer splittings were mostly 1.6 to 3 times too large."}, "notes": ["The gradients are for atoms at rest. Vzz is the tensor's principal value of largest size. A coupling is the size of eQVzz/h, for the isotope's tabulated quadrupole moment Q (Stone, IAEA, INDC(NDS)-0833, 2021).", "The gradient at Pd is what is left of large parts that cancel. In our repeats of gradients over 0.3 × 10²¹ V/m² that passed our other checks, our DFT code's and VASP's sizes differed by over a quarter at 3 of 36 sites of Pd and 12 of 55 of Pt.", "The gradients are those of the magnetic state, whose order, uneven filling of the orbitals or slight distortion can give a site a gradient or an asymmetry that the structure's symmetry forbids. Where it makes a site's atoms differ, the largest is given. An NQR line leaves out the hyperfine field of that order, which would split it.", "The remaining notes are on the crystal's structure and ground state.", "r²SCAN can give a metal moments that are too large, or that the real one lacks, and can choose the wrong order."], "caution": "Some of these results are doubtful; see the notes after them.", "values": {"sites": {"V": {"Vzz_1e21_V_per_m2": -2.04, "asymmetry": 0.6, "isotope": "51V", "quadrupole_coupling_size_MHz": 2.56, "highest_NQR_line_MHz": 0.528}, "Pd": {"Vzz_1e21_V_per_m2": -10.9, "asymmetry": 0.0, "isotope": "105Pd", "quadrupole_coupling_size_MHz": 173, "highest_NQR_line_MHz": 52.0}, "Ga": {"Vzz_1e21_V_per_m2": -4.97, "asymmetry": 0.0, "Vzz_axis": "along c", "isotope": "69Ga", "quadrupole_coupling_size_MHz": 20.5, "highest_NQR_line_MHz": 10.3}}}, "structure": {"cell": {"a": 3.654, "c": 4.26}, "sites": [["V", "2e", 0, 0.5, 0.5], ["Pd", "1a", 0, 0, 0], ["Ga", "1c", 0.5, 0.5, 0]], "relaxed_in": "r²SCAN", "starting_structure": "a calculated one from the Alexandria database"}, "ground_state": {"method": "r²SCAN", "program": "our DFT code", "energy_above_hull_meV_per_atom": 28, "magnetic_order": "antiferromagnetic"}, "notes_on_the_results": {"notes": ["By Löwdin's projections, Ga's p orbital along the axis of Vzz holds 1.02 electrons, and the two across it 0.83 each on average. These counts move charge from anions to cations, so they compare only between sites with like neighbours, and to about 0.03 electron. In our tests an imbalance of under 0.2 electron followed the gradient poorly.", "At V and Pd, a coarser mesh of k-points may change the gradient by up to a quarter, or by 0.04 × 10²¹ V/m² where it is small."]}, "run_times": {"this_property": ["Our DFT code, r²SCAN single point with electric field gradients, 2 runs (8 atoms, spin-polarised): 19 s (1,620 k-points) and 39 s (3,388 k-points) on 16 vCPUs (AMD EPYC).", "Our DFT code, r²SCAN single point (8 atoms, 768 k-points, spin-polarised): 44 s on 4 vCPUs (AMD EPYC).", "Together these used 18 vCPU-minutes."]}}